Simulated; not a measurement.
{"formula": "Mg2Au2Al", "space_group": "P4/mbm", "property": "relaxed structure and formation energy", "method": {"name": "r²SCAN", "program": "our DFT code", "known_error": "On alloys and other crystals with few anions or none in our tests, it missed measured formation enthalpies by 0.05 eV per atom and volumes by 1.5% on average. Its competing phases and elements may have used any of our builds. Put on one zero, their energies agreed within 0.13 meV per atom in nine of ten, but about one magnetic run in fifty ended in another state."}, "notes": ["A learned potential took the relaxation's first steps, and DFT finished it. No distortion of lower symmetry was looked for, except any that an order of spins or orbitals brings, so the crystal may be unstable against one.", "The values with spin–orbit coupling rest on a further run, with no atom moved. All the others leave it out. In our tests on six compounds, our DFT code and VASP differed by 0.01 eV per atom on average in the coupling's effect on the formation energy.", "The hull is built from a list of measured and predicted phases of these elements, in the same method. Most of those were relaxed by a learned potential and then loosely by DFT, which in a few left the potential's cell as it was.", "In our tests the cohesive energies of 22 transition metals missed by 0.4 eV per atom on average, and a compound carries its elements' errors in proportion.", "The states at the Fermi level are averaged over about 0.1 eV.", "The formation energy is relative to hcp Mg, fcc Au and fcc Al.", "Our list of phases has no other structure of this formula, so none was compared."], "values": {"formation_energy_eV_per_atom": -0.464, "energy_above_hull_meV_per_atom": 93, "cohesive_energy_eV_per_atom": 3.24, "band_gap_eV": 0.0, "states_at_fermi_level_per_eV_per_atom": 0.32, "unenhanced_sommerfeld_coefficient_mJ_per_K2_per_mol_of_atoms": 0.76, "density_g_per_cm3": 8.4, "volume_Å3_per_atom": 18.57, "magnetic_order": "none", "formation_energy_with_spin_orbit_eV_per_atom": -0.48, "band_gap_with_spin_orbit_eV": 0.0, "states_at_fermi_level_with_spin_orbit_per_eV_per_atom": 0.32, "dimensions_of_bonding": 3, "is_polar": false, "nearest_neighbours_Å": {"Au–Al": 2.64, "Mg–Au": 2.71}, "neighbours": {"Mg": "6 Au (2 at 2.71 and 4 at 2.87 Å), 1 Mg at 3.09 Å and 4 Al at 3.25 Å", "Au": "2 Al at 2.64 Å, 6 Mg (2 at 2.71 and 4 at 2.87 Å) and 1 Au at 2.91 Å", "Al": "4 Au at 2.64 Å and 8 Mg at 3.25 Å [distorted cuboctahedron]"}, "shortest_distances_of_other_pairs_Å": {"Al–Al": 3.88}, "lowest_mixture_of_other_formulas": [{"formula": "MgAuAl", "space_group": "Pnma", "share_of_atoms": 0.6, "formation_energy_eV_per_atom": -0.521, "structure_is_by_analogy": true}, {"formula": "MgAu", "space_group": "Pm-3m", "share_of_atoms": 0.4, "formation_energy_eV_per_atom": -0.61, "structure_is_from": "the Materials Project"}], "energy_above_that_mixture_meV_per_atom": 93}, "structure": {"cell": {"a": 6.92, "c": 3.878}, "sites": [["Mg", "4g", 0.1576, 0.6576, 0], ["Au", "4h", 0.3516, 0.8516, 0.5], ["Al", "2b", 0, 0, 0.5]], "relaxed_in": "r²SCAN", "before_relaxation": {"source": "a calculated one from the Alexandria database", "space_group": "P4/mbm", "cell": {"a": 7.082, "c": 3.782}, "sites": [["Mg", "4g", 0.156, 0.656, 0], ["Au", "4h", 0.3518, 0.8518, 0.5], ["Al", "2b", 0, 0, 0.5]]}}, "notes_on_the_results": {"notes": ["No lower state came from starting with parallel spins."]}, "run_times": {"relaxation_and_ground_state": ["The learned potential PET-MAD, first guess at the structure, which DFT may not use (10 atoms): 11 s on 4 vCPUs (Intel Xeon).", "Our DFT code, r²SCAN single point, 5 runs (10 atoms): from 9 s (48 k-points, spin-polarised) to 24 s (225 k-points, spin-polarised, light settings) on 4 vCPUs, summing to 88 s.", "Our DFT code, r²SCAN relaxation (10 atoms, 192 k-points, 8 steps): 44 s on 4 vCPUs (Intel Xeon).", "Our DFT code, r²SCAN relaxation (10 atoms, 450 k-points, 6 steps): 10 s on 16 vCPUs (AMD EPYC).", "Our DFT code, r²SCAN single point with band energies (10 atoms, 224 k-points, bands at 138 k-points): 7 s on 16 vCPUs (Intel Xeon).", "Our DFT code, r²SCAN single point with density of states (10 atoms, 108 k-points, 864-point k-mesh for the density of states): 29 s on 4 vCPUs (Intel Xeon).", "Our DFT code, r²SCAN+SOC single point with density of states (10 atoms, 108 k-points, 864-point k-mesh for the density of states): 12 s on 16 vCPUs (AMD EPYC).", "Together these used 19 vCPU-minutes."]}}